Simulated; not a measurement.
{"formula": "AlTa7N8", "space_group": "Fm-3m", "property": "barrier to an atom's migration", "of": {"atom": "N", "mechanism": "interstitial", "path": "the easiest"}, "method": {"name": "a search for hops in the learned potential PET-MAD, which gave no path to be calculated in r²SCAN", "program": "UPET 0.3.1 and ASE 3.30", "known_error": "For self-interstitials in our tests, plain r²SCAN was within 0.06 eV of the measured barrier in four pure metals, and 0.8 eV above it in platinum."}, "notes": ["Within one search, any second potential only recalculates the energies, with no atom moved, and its figures aren't given here.", "The values leave out spin–orbit coupling."], "structure": {"cell": {"a": 8.722}, "sites": [["Al", "4a", 0, 0, 0], ["Ta", "4b", 0.5, 0.5, 0.5], ["Ta", "24d", 0, 0.25, 0.25], ["N", "8c", 0.25, 0.25, 0.25], ["N", "24e", 0.2285, 0, 0]], "relaxed_in": "r²SCAN", "starting_structure": "an ordered model of a disordered alloy, made by putting other elements into a structure from the Materials Project or the Crystallography Open Database and relaxing it with the learned potential PET-OMat"}, "values": {"barrier_eV": null}, "ground_state": {"method": "r²SCAN", "program": "dft", "energy_above_hull_meV_per_atom": 373, "magnetic_order": "none"}, "notes_on_the_results": {"notes": ["No barrier is given, since the perfect crystal is unstable in the learned potential PET-MAD: relaxed from small random shifts, its atoms end up to 0.2 Å from their sites, and its energy falls by 54 meV per atom, which is too far for the search to follow hops between those sites. That rests on structures that the potential relaxed and DFT didn't."]}, "run_times": {"this_property": ["The learned potential PET-MAD, relaxations and nudged elastic bands for an interstitial's hops, unfinished (65 atoms): 31 s on 16 vCPUs (AMD EPYC)."]}}